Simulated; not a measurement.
{"formula": "MgSO4·5H2O", "space_group": "P-1", "property": "effective masses", "method": {"name": "r²SCAN+rVV10 without spin–orbit coupling or phonons, as the bare bands' conductivity masses, averaged over each edge's carriers at 300 K", "program": "The DFT code and BoltzTraP2 26.3.1", "known_error": "We have no test on bands as narrow as its holes', whose masses depend strongly on the functional, and whose real carriers often hop as small polarons, while in our tests the electrons' masses of 12 semiconductors were 8% off HSE06's."}, "notes": ["A carrier's mass is the harmonic mean over directions.", "The distance to the next band is the least at one k-point, among the states within 0.1 eV of the edge.", "A density-of-states mass gives the effective density of states at 300 K, and can lie under the conductivity mass where a band isn't parabolic.", "Values are capped at 50 mₑ. A heavier mass is only rough, and the interpolation's noise can make it far too light.", "Coordinates of k are in the reciprocal axes of the conventional cell.", "The remaining notes are on the crystal's structure and ground state.", "The gap in r²SCAN+rVV10 is typically 20 to 30% too narrow, by our tests."], "caution": "The crystal's structure or ground state is in some doubt; see the notes after the results.", "values": {"electron_mass_mₑ": 0.52, "electron_masses_by_direction_mₑ": {"at 17° from b": 0.5, "at 9° from the normal to the bc plane": 0.51, "at 14° from the normal to the ab plane": 0.54}, "electron_density_of_states_mass_mₑ": 0.51, "effective_density_of_conduction_states_at_300_K_per_cm3": 9.2e+18, "conduction_bottom_at": "Γ", "distance_to_the_next_conduction_band_eV": 1.46, "hole_mass_mₑ": 48, "hole_masses_by_direction_mₑ": {"at 16° from a": 32, "at 19° from [1−1−1]": "over 50", "at 15° from [01−1]": "over 50"}, "hole_density_of_states_mass_mₑ": 20, "effective_density_of_valence_states_at_300_K_per_cm3": 2.2e+21, "valence_top_at": "zone-boundary point k = (0.5, 0.5, 0)", "distance_to_the_next_valence_band_eV": 0.0}, "structure": {"cell": {"a": 6.019, "b": 6.198, "c": 10.291, "alpha": 75.87, "beta": 81.72, "gamma": 70.39}, "sites": [["Mg", "1a", 0, 0, 0], ["Mg", "1g", 0, 0.5, 0.5], ["H", "2i", 0.097, 0.32, 0.1013], ["H", "2i", 0.1208, 0.1528, 0.708], ["H", "2i", 0.179, 0.6276, 0.8784], ["H", "2i", 0.2205, 0.7988, 0.51], ["H", "2i", 0.2647, 0.6067, 0.6446], ["H", "2i", 0.275, 0.1235, 0.3645], ["H", "2i", 0.2583, 0.9388, 0.2911], ["H", "2i", 0.3607, 0.1472, 0.6264], ["H", "2i", 0.3649, 0.1683, 0.8716], ["H", "2i", 0.4453, 0.8915, 0.8905], ["S", "2i", 0.344, 0.5342, 0.2103], ["O", "2i", 0.0321, 0.7381, 0.9069], ["O", "2i", 0.1535, 0.6884, 0.5751], ["O", "2i", 0.1743, 0.7723, 0.1686], ["O", "2i", 0.1896, 0.1931, 0.6179], ["O", "2i", 0.2751, 0.4346, 0.3503], ["O", "2i", 0.3123, 0.0302, 0.9029], ["O", "2i", 0.3327, 0.9568, 0.3639], ["O", "2i", 0.3454, 0.381, 0.1208], ["O", "2i", 0.4166, 0.4437, 0.7946]], "relaxed_in": "r²SCAN+rVV10", "starting_structure": "a measured one from the Crystallography Open Database"}, "ground_state": {"method": "r²SCAN+rVV10", "program": "dft", "energy_above_hull_meV_per_atom": 0, "magnetic_order": "none"}, "notes_on_the_results": {"notes": ["Holes, whose edge lies at the zone-boundary point k = (0.5, 0.5, 0): 31.5 mₑ at 16° from a, 54 at 19° from [1−1−1] and 81 at 15° from [01−1], with a harmonic mean of 47.9. Their density-of-states mass, with all bands and valleys, is 19.6 mₑ. At the edge's own wavevector, the next band lies 0.05 eV lower. Among the states within 0.1 eV of the edge, that vertical distance falls to zero.", "The remaining notes are on the crystal's structure and ground state.", "Learned potentials relaxed some other structures of this formula and put them higher, and DFT didn't calculate them, so one may still be lower."]}, "run_times": {"this_property": ["r²SCAN+rVV10 single point with band energies, 6 runs (42 atoms, 32 k-points): from 8 s (bands at 1 k-point) to 36 s (bands at 320 k-points) on 16 vCPUs (AMD EPYC), summing to 2.0 min.", "BoltzTraP2, band interpolation and Boltzmann transport (42 atoms, 7 bands, 443 irreducible k-points): 7 s on 4 vCPUs (Intel Xeon).", "Together these used 33 vCPU-minutes."]}}